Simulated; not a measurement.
{"formula": "La8Co2Ag3", "space_group": "C2/m", "property": "relaxed structure and formation energy", "method": {"name": "r²SCAN", "program": "dft", "known_error": "On alloys and other crystals with few anions or none in our tests, it missed measured formation enthalpies by 0.05 eV per atom and volumes by 1.5% on average. Its competing phases and elements may have used any of our builds. Put on one zero, their energies agreed within 0.13 meV per atom in nine of ten, but about one magnetic run in fifty ended in another state."}, "notes": ["A learned potential took the relaxation's first steps, and DFT finished it. No distortion of lower symmetry was looked for, except any that an order of spins or orbitals brings, so the crystal may be unstable against one.", "The hull is built from a list of measured and predicted phases of these elements, in the same method. Most of those were relaxed by a learned potential and then loosely by DFT, which in a few left the potential's cell as it was.", "In our tests the cohesive energies of 22 transition metals missed by 0.4 eV per atom on average, and a compound carries its elements' errors in proportion.", "The states at the Fermi level are averaged over about 0.1 eV.", "A label such as La1 counts that element's sites, in the structure's order.", "The formation energy is relative to double hcp La, ferromagnetic fcc Co (lower in r²SCAN than its usual form) and fcc Ag.", "Our list of phases has no other structure of this formula, so none was compared.", "r²SCAN puts the magnetic metals Cr, Fe and Co too low in energy beside many of their compounds, so one that has been made can seem unstable, most of all where that element is among its competing phases. In our tests, the formation energies of CoSb, Co₂P, Zr₂Co, HfCo₂, FeGe, FeSi and Cr₃Si lay about 0.1 to 0.2 eV per atom above measured ones, but those of Pt's alloys with Cr or Fe (CrPt₃, FePt, FePt₃ and Fe₃Pt) lay about as far below."], "caution": "Some of these results are doubtful; see the notes after them.", "structure": {"cell": {"a": 15.589, "b": 7.454, "c": 6.735, "beta": 99.35}, "sites": [["La", "4i", 0.1887, 0, 0.3879], ["La", "4i", 0.4149, 0, 0.7078], ["La", "8j", 0.1453, 0.2437, 0.8665], ["Co", "4i", 0.2709, 0, 0.8243], ["Ag", "2a", 0, 0, 0], ["Ag", "4h", 0, 0.1787, 0.5]], "relaxed_in": "r²SCAN", "before_relaxation": {"source": "a calculated one from the Alexandria database", "space_group": "C2/m", "cell": {"a": 15.875, "b": 7.468, "c": 6.615, "beta": 99.67}, "sites": [["La", "4i", 0.1893, 0, 0.3897], ["La", "4i", 0.4174, 0, 0.706], ["La", "8j", 0.1458, 0.2466, 0.8668], ["Co", "4i", 0.2679, 0, 0.8318], ["Ag", "2a", 0, 0, 0], ["Ag", "4h", 0, 0.1794, 0.5]]}}, "values": {"formation_energy_eV_per_atom": -0.056, "energy_above_hull_meV_per_atom": 98, "cohesive_energy_eV_per_atom": 3.86, "band_gap_eV": 0.0, "states_at_fermi_level_per_eV_per_atom": 0.93, "unenhanced_sommerfeld_coefficient_mJ_per_K2_per_mol_of_atoms": 2.19, "density_g_per_cm3": 6.68, "volume_Å3_per_atom": 29.7, "magnetic_order": "ferromagnetic", "kind_of_order_is_decided_in_this_method": true, "net_moment_μB_per_formula_unit": 0.62, "dimensions_of_bonding": 3, "is_polar": false, "nearest_neighbours_Å": {"La–Co": 2.49, "Ag–Ag": 2.66, "La–Ag": 3.1}, "neighbours": {"La1": "1 Co at 3.01 Å, 3 Ag (2 at 3.42 and 1 at 3.60 Å) and 7 La at 3.82 to 3.91 Å", "La2": "1 Co at 2.49 Å, 2 Ag at 3.17 Å and 3 La (2 at 3.69 and 1 at 3.82 Å)", "La3": "2 Co at 2.72 and 2.97 Å, 2 Ag at 3.10 and 3.15 Å and 7 La at 3.46 to 3.91 Å", "Co": "6 La at 2.49 to 3.01 Å [trigonal prism]", "Ag1": "6 La (4 at 3.15 and 2 at 3.60 Å) and 4 Ag at 3.62 Å", "Ag2": "3 Ag (1 at 2.66 and 2 at 3.62 Å) and 6 La (2 at 3.10, 2 at 3.17 and 2 at 3.42 Å)"}, "lowest_mixture_of_other_formulas": [{"formula": "La3CoAg", "space_group": "Pnma", "share_of_atoms": 0.577, "formation_energy_eV_per_atom": -0.143, "structure_is_by_analogy": true}, {"formula": "LaAg", "space_group": "Pnma", "share_of_atoms": 0.231, "formation_energy_eV_per_atom": -0.268, "structure_is_by_analogy": true}, {"formula": "La4Co", "space_group": "I4_1/amd", "share_of_atoms": 0.192, "formation_energy_eV_per_atom": -0.05, "structure_is_from": "Alexandria"}], "energy_above_that_mixture_meV_per_atom": 98}, "notes_on_the_results": {"notes": ["DFT often gives a metal weak moments that the real one lacks, so this one's may not be real."]}, "run_times": {"relaxation_and_ground_state": ["The learned potential PET-OMat, first guess at the structure, which DFT may not use (13 atoms): 15 s on 4 vCPUs (AMD EPYC).", "r²SCAN single point, 2 runs (13 atoms): 38 s (96 k-points, light settings) and 49 s (30 k-points, spin-polarised) on 4 vCPUs.", "r²SCAN single point, 11 runs (13 atoms): from 22 s to 2.0 min (both of those: 96 k-points, spin-polarised, light settings) on 16 vCPUs, summing to 9.3 min.", "r²SCAN relaxation (13 atoms, 120 k-points, spin-polarised, 7 steps): 2.0 min on 16 vCPUs (AMD EPYC).", "r²SCAN single point with band energies (13 atoms, 256 k-points, bands at 179 k-points, spin-polarised): 2.1 min on 16 vCPUs (AMD EPYC).", "Together these used 3.7 vCPU-hours."]}}